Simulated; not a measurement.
{"formula": "BaLa2O4", "space_group": "Cmcm", "property": "lattice thermal conductivity", "of": {"temperature_K": 300}, "method": {"name": "the phonons' Boltzmann equation with three-phonon, four-phonon and isotope scattering, and wave-like tunnelling between branches, on forces from r²SCAN", "program": "The DFT code, phono3py 4.13 and FourPhonon 1.3, with our own scripts for the force constants", "known_error": "In our test of r²SCAN near 300 K on 7 crystals with such strongly damped phonons, it was typically a factor of 1.4 from the measured value, and mostly too low."}, "notes": ["The crystal is taken as perfectly ordered, and any mixing of its elements on one kind of site, as in a solid solution, would usually lower the conductivity, and greatly if their masses differ widely.", "The conductivity is a mean over directions, for the perfect lattice as it is at 0 K, whether or not that survives to this temperature.", "The force constants were fitted to the forces in 100 randomly displaced supercells, with Born charges found by perturbation theory with r²SCAN.", "The strongest bonds set the cubic forces' share, which says little of a loosely held atom.", "The carriers' medians are weighted by the heat that each mode carries, and that of the free path needn't be the product of the other two. These medians follow whichever modes still carry the heat, so more scattering can raise them.", "Branches are counted from the lowest at each wavevector.", "The phonons' mesh has 650 wavevectors, and a listed mode's share of the heat is that of all its equivalent wavevectors together. The modes nearest Γ also stand for the longer waves that the mesh misses, so their shares, and those of the lowest frequencies, depend on the mesh. The four-phonon rates are sampled at random, so the lifetime and share of a mode that is scattered mostly that way can be far off.", "Tunnelling between branches is in the conductivity, and is left out of the shares of the heat and of the medians.", "Wavevectors q are in the reciprocal axes of the conventional cell.", "The remaining notes are on the crystal's structure and ground state.", "The gap in r²SCAN is typically 20 to 30% too narrow, by our tests."], "caution": "Some of these results are doubtful; see the notes after them.", "structure": {"cell": {"a": 3.632, "b": 12.032, "c": 11.789}, "sites": [["Ba", "4c", 0, 0.1131, 0.25], ["La", "8f", 0, 0.3674, 0.0729], ["O", "4a", 0, 0, 0], ["O", "4c", 0, 0.4585, 0.25], ["O", "8f", 0, 0.2628, 0.6053]], "relaxed_in": "r²SCAN", "starting_structure": "a calculated one from the Alexandria database"}, "values": {"conductivity_W_per_m_K": 3.3, "conductivity_by_axis_W_per_m_K": {"a": 4.7, "b": 2.9, "c": 2.4}, "isotopically_pure_conductivity_W_per_m_K": 3.3, "conductivity_in_100_nm_grains_W_per_m_K": 2.7, "conductivity_by_axis_within_one_100_nm_grain_W_per_m_K": {"a": 4.1, "b": 2.2, "c": 1.8}, "frequency_below_which_heat_is_carried_in_100_nm_grains_cm-1": {"50%": 74, "90%": 172}, "percent_of_heat_by_the_lowest_three_branches_in_100_nm_grains": 35, "lattice_thermal_diffusivity_mm2_per_s": 1.7, "isochoric_heat_capacity_MJ_per_m3_K": 2.01, "heat_carriers": {"median_free_path_nm": 9.8, "median_speed_km_per_s": 2.4, "median_lifetime_ps": 4.4, "percent_of_heat_capacity_that_carries_half_the_heat": 2.6}, "frequency_below_which_heat_is_carried_cm-1": {"50%": 61, "90%": 156}, "percent_of_heat_by_frequency_cm-1": {"0 to 25": 10, "25 to 50": 32, "50 to 75": 17, "75 to 100": 15, "100 to 125": 11, "125 to 150": 4, "150 to 175": 3, "175 to 200": 1, "200 to 225": 0, "225 to 250": 1, "over 250": 5}, "percent_of_heat_by_branch": {"1": 10, "2": 20, "3": 12, "4": 9, "5": 5, "6": 3, "7 to 42": 40}, "modes_that_carry_the_most_heat": [{"branch": 2, "at": "q = (1/13, 1/5, 1/5)", "equivalent_wavevectors": 8, "frequency_cm-1": 32, "speed_km_per_s": 2.9, "lifetime_ps": 34, "percent_of_heat": 2.9}, {"branch": 4, "at": "q = (0, 1/5, 1/5)", "equivalent_wavevectors": 4, "frequency_cm-1": 40, "speed_km_per_s": 5.0, "lifetime_ps": 21, "percent_of_heat": 2.6}, {"branch": 2, "at": "q = (1/13, 1/5, 0)", "equivalent_wavevectors": 4, "frequency_cm-1": 26, "speed_km_per_s": 3.0, "lifetime_ps": 42, "percent_of_heat": 2.2}, {"branch": 2, "at": "q = (1/13, 0, 1/5)", "equivalent_wavevectors": 4, "frequency_cm-1": 24, "speed_km_per_s": 3.1, "lifetime_ps": 34, "percent_of_heat": 1.9}, {"branch": 3, "at": "q = (0, 1/5, 0)", "equivalent_wavevectors": 2, "frequency_cm-1": 29, "speed_km_per_s": 5.1, "lifetime_ps": 26, "percent_of_heat": 1.9}, {"branch": 3, "at": "q = (0, 0, 1/5)", "equivalent_wavevectors": 2, "frequency_cm-1": 26, "speed_km_per_s": 4.6, "lifetime_ps": 28, "percent_of_heat": 1.7}, {"branch": 2, "at": "q = (0, 1/5, 1/5)", "equivalent_wavevectors": 4, "frequency_cm-1": 19, "speed_km_per_s": 2.3, "lifetime_ps": 62, "percent_of_heat": 1.6}, {"branch": 2, "at": "q = (1/13, 1/5, 2/5)", "equivalent_wavevectors": 8, "frequency_cm-1": 38, "speed_km_per_s": 3.3, "lifetime_ps": 15, "percent_of_heat": 1.4}], "heat_capacity_weighted_anharmonic_linewidth_percent_of_frequency": 4.3, "cubic_forces_at_classical_thermal_displacements_percent_of_harmonic": 16, "four_phonon_percent_of_heat_carrying_phonons_scattering": 16, "tunnelling_percent_of_conductivity": 11}, "ground_state": {"method": "r²SCAN", "program": "dft", "energy_above_hull_meV_per_atom": 40, "magnetic_order": "none"}, "notes_on_the_results": {"notes": ["The conductivity would be 23% higher without four-phonon scattering, and 1% lower in the relaxation-time approximation.", "Our own correction for the longest sound waves, which phono3py's mesh samples poorly, gives 8% of the conductivity.", "The grains' walls are taken to scatter every phonon. The conductivity in grains includes 0.37 W/(m K) of tunnelling, which was calculated again with the walls' scattering added to the modes' widths. The values by axis within one grain include tunnelling.", "Tunnelling isn't calculated again for the mean values without four-phonon scattering and with one isotope of each element, but is held at 0.37 W/(m K).", "By the fitted force constants, the lowest optical mode at Γ is 30 cm⁻¹, moving the atoms mostly along a, with 90% of its kinetic energy on La and 10% on O; and the lowest mode of the waves that double the cell, at q = (0, 0, 1/2), is 21 cm⁻¹, moving the atoms mostly along a, with 70% of its kinetic energy on La, 18% on Ba and 12% on O. Under 40 cm⁻¹ the fit can be off by tens of cm⁻¹, and can hide a weak instability. A mode can be low because its atoms are heavy, so these shares needn't show which atom is held most loosely.", "At 300 K its phonons are strongly damped. Heat then also shifts their frequencies, which is left out, and can change the value by a third or more.", "A separate calculation of its harmonic spectrum, by frozen waves, found no imaginary mode at its own wavevectors.", "The remaining notes are on the crystal's structure and ground state.", "The crystal lies 40 meV per atom above another structure of this formula, one from the Materials Project in space group Pnma."]}, "run_times": {"this_property": ["Drawing of randomly displaced supercells: 2 s on 4 vCPUs (AMD EPYC).", "r²SCAN single point, 74 runs: from 12 s (42 atoms, 4 k-points) to 28 s (56 atoms, 4 k-points) on 4 vCPUs (AMD EPYC), summing to 24 min.", "r²SCAN single point, 30 runs: from 9 s (42 atoms, 12 k-points) to 17 s (70 atoms, 4 k-points) on 16 vCPUs (AMD EPYC), summing to 6.7 min.", "r²SCAN DFPT permittivity and Born charges with their ground state (14 atoms, 48 k-points, further k-points of its own for the field's response): 16 s on 16 vCPUs (AMD EPYC).", "phono3py and FourPhonon, phonon Boltzmann transport with three-phonon scattering and randomly sampled four-phonon processes, after a fit of force constants to given forces (14 atoms, 650 three-phonon q-points): 4.1 min on 16 vCPUs (AMD EPYC).", "Together these used 4.6 vCPU-hours."]}}